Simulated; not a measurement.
{"formula": "Hf5NbC6", "space_group": "C2/m", "property": "surface energy and work function", "of": {"face": "(1 0 -1)", "termination": "Hf5NbC6, with Hf5NbC6 at 2.30 Å beneath it as cut"}, "method": {"name": "r²SCAN on a slab", "program": "dft", "known_error": "In our r²SCAN tests, work functions were 0.2 eV too low on average and up to 0.7 (37 faces of 16 crystals), and five elements' mean surface energies within 21% of measurement; compounds' are untested."}, "notes": ["The surface stress is rough: in our test on one face of a metal, it went from 0.8 to 1.9 N/m with the mesh and the thickness.", "The slab is bare and stoichiometric. A learned potential (PET-OMat) chose its cut and starting positions, from which r²SCAN relaxed it. A reconstruction may have been missed, and no other thickness was tried.", "The values leave out spin–orbit coupling."], "structure": {"cell": {"a": 5.646, "b": 9.778, "c": 5.647, "beta": 109.47}, "sites": [["Hf", "2a", 0, 0, 0], ["Hf", "4g", 0, 0.3333, 0], ["Hf", "4h", 0, 0.1665, 0.5], ["Nb", "2d", 0, 0.5, 0.5], ["C", "4i", 0.2533, 0, 0.7476], ["C", "8j", 0.247, 0.3353, 0.747]], "relaxed_in": "r²SCAN", "starting_structure": "a calculated one from the Alexandria database", "slab": {"atoms": 60, "thickness_A": 11.5, "surface_cell": {"a": 6.52, "b": 9.78, "gamma": 90.0}}}, "values": {"surface_energy_J_per_m2": 1.77, "work_function_eV": 3.76, "tensile_surface_stress_averaged_over_directions_N_per_m": 3.2, "outer_atoms_move_out_from_slab_middle_A": {"C": 0.0, "Hf": -0.08, "Nb": -0.19}}, "ground_state": {"method": "r²SCAN", "program": "dft", "energy_above_hull_meV_per_atom": 0, "magnetic_order": "none"}, "notes_on_the_results": {"notes": ["The cut breaks 25.1 Hf–Hf (3.26 Å), 15.7 Hf–C (2.30 to 2.33 Å), 12.5 Hf–Nb (3.26 Å) and 3.1 Nb–C (2.28 Å) bonds per nm², for the two new faces together."]}, "run_times": {"this_property": ["The learned potential PET-OMat, first guess at the structure, which DFT may not use (12 atoms): 18 s on 4 vCPUs (AMD EPYC).", "The learned potential PET-OMat, screening and relaxations of candidate slabs, 3 runs (at most 112 atoms): from 20 s (1 face) to 3.5 min (17 faces) on 16 vCPUs (AMD EPYC), summing to 4.3 min.", "r²SCAN relaxation in a fixed cell (60 atoms, 24 k-points, cell with vacuum, 5 steps): 6 s on one H100 GPU.", "r²SCAN relaxation in a fixed cell, 2 runs (cell with vacuum, 5 steps): 60 s (36 atoms, 49 k-points) and 2.8 min (60 atoms, 20 k-points) on 16 vCPUs (Intel Xeon).", "r²SCAN single point, 3 runs: from 4 s (12 atoms, 1,566 k-points) to 6 s (60 atoms, 54 k-points, cell with vacuum) on one H100 GPU, summing to 15 s.", "r²SCAN single point (12 atoms, 1,392 k-points): 6.8 min on 4 vCPUs (Intel Xeon Platinum 8488C).", "r²SCAN single point, 2 runs: 63 s (12 atoms, 1,400 k-points) and 2.1 min (36 atoms, 100 k-points, cell with vacuum) on 16 vCPUs (Intel Xeon).", "Together these used 3.5 vCPU-hours and 21 s of an H100.", "These runs were for 3 cuts of its faces together."]}}